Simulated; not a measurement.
{"formula": "CrBe12", "space_group": "I4/mmm", "property": "magnetic ground state among collinear orders", "method": {"name": "r²SCAN", "program": "dft", "known_error": "On metals of V to Ni other than oxides and halides in our tests, it told rightly whether a magnet has a net moment or is an antiferromagnet in 82 of 96, made strong magnets' net moments 14% too large on average, and gave moments to 13 of 22 that have no magnetic order. Its competing phases and elements may have used one too. Put on one zero, their energies agreed within 0.13 meV per atom in nine of ten, but about one magnetic run in fifty ended in another state."}, "notes": ["The moments are spins alone, and a site's is that within a sphere whose radius is about 0.4 of its atom's shortest bond.", "A label such as Be2 counts that element's sites, in the structure's order.", "Moments that are too large can reverse the polarisation's sign, as they do in iron.", "r²SCAN puts the magnetic metals Cr, Fe and Co too low in energy beside many of their compounds, so one that has been made can seem unstable, most of all where that element is among its competing phases.", "In our tests r²SCAN made most magnetic metals' net moments too large, a few by over half. A weak moment can be several times too large, and even a large one may not be real."], "caution": "Some of these results are doubtful; see the notes after them.", "values": {"magnetic_order": "ferromagnetic", "kind_of_order_is_decided_in_this_method": true, "net_moment_μB_per_formula_unit": 1.93, "magnetisation_T": 0.21, "site_moments_μB": {"Cr": 2.37, "Be2": -0.03, "Be3": -0.03}, "spin_polarisation_at_fermi_level_percent": -6, "list_of_orders": [{"order": "parallel spins", "energy_meV_per_magnetic_atom": 0}, {"order": "spins opposed in none of the Cr–Cr pairs at 4.11 Å, 1/4 at 5.51 Å and half at 7.24 Å", "energy_meV_per_magnetic_atom": 50}, {"order": "spins opposed in none of the Cr–Cr pairs at 4.11 Å, half at 5.51 Å and all at 7.24 Å", "energy_meV_per_magnetic_atom": 134}, {"order": "spins opposed in all of the Cr–Cr pairs at 4.11 Å, half at 5.51 Å and half at 7.24 Å", "energy_meV_per_magnetic_atom": 261}]}, "measured": ["Measured: saturation moment per atom 0.023 μB (Mn12Th type)."], "structure": {"cell": {"a": 7.229, "c": 4.118}, "sites": [["Cr", "2a", 0, 0, 0], ["Be", "8f", 0.25, 0.25, 0.25], ["Be", "8i", 0.349, 0, 0], ["Be", "8j", 0.2871, 0.5, 0]], "relaxed_in": "r²SCAN", "starting_structure": "a calculated one from the Materials Project"}, "ground_state": {"method": "r²SCAN", "program": "dft", "energy_above_hull_meV_per_atom": 7}, "notes_on_the_results": {"notes": ["By their coarse meshes of k-points, the list's energies can be several meV off.", "The polarisation is averaged over about 0.1 eV, and is negative since it favours the minority spin.", "This is the lowest state found from seven collinear starts. The list's distances and energies, per Cr, are from rougher runs with fewer k-points, on the structure relaxed from parallel spins. With the two compared states relaxed and with the full k-points, the best other state of short period lies 141 meV per Cr higher. An order that turns over less often, as with two layers up and two down, lies closer to parallel spins, at +62 meV per Cr with the full k-points, but isn't counted as the best other state. The list leaves out further states, from +273 up."]}}